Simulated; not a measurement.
{"formula": "Ca3Ru4Ga4", "space_group": "I-43m", "property": "orbital make-up of the electronic states", "method": {"name": "r²SCAN, with Löwdin's projections of the states", "program": "our DFT code", "known_error": "In our tests on 61 crystals, our DFT code and VASP agreed within 0.05 eV on a centre and 1 point on a share nine times in ten, but another choice of orbitals often changes a share by 10 to 60% of itself, and typically moves a centre by 0.1 eV, or by 0.3 for an early metal's d and 0.7 for a metal's p."}, "notes": ["Our DFT code projects the states on free atoms' orbitals, made orthogonal by Löwdin's method, and our own script averages over energy, so counts and shares are approximate.", "A shell's centre is the mean energy of the middle 80% of its filled states, over all its element's atoms, and its marks are the means around their 10% and 90% points. Its count includes its share of the bonds, so a formally empty shell has one too.", "Energies are from the Fermi level, and states are counted down to −12 eV, or −17 for Ga 4s and Ga 4p. A shell may have gaps between its marks, so its centre is a mean and needn't be a level. Weight in a distant band can pull a mark far out, and the centre too.", "Densities of states are of both spins, and are converged to about 5%, except beside narrow peaks and in dips. Those at the Fermi level are averaged over about 0.1 eV, so beside a steep edge they take in its tail.", "The rest of the states lies in shells that aren't named, such as most elements' outer s, or in no orbital, as between the atoms. Most metals' empty p shells aren't projected on, so their neighbours' counts and shares take in part of that weight.", "The empty d shell of Ca is projected on for the shares, and not for the counts.", "The d shell of Ca is wide enough to take in part of the neighbours' states, so its weight at the Fermi level can be too high."], "values": {"filled_shells": {"Ru 4d": {"electrons_per_atom": 7.5, "centre_eV": -2.08, "lower_mark_eV": -4.4, "upper_mark_eV": -0.5}, "Ga 4s": {"electrons_per_atom": 1.3, "centre_eV": -6.4, "lower_mark_eV": -7.6, "upper_mark_eV": -2.6}, "Ga 4p": {"electrons_per_atom": 2.4, "centre_eV": -2.3, "lower_mark_eV": -4.3, "upper_mark_eV": -0.7}}, "states_at_the_fermi_level_per_eV_per_atom": 0.31, "mean_states_per_eV_per_atom_in_ranges_from_the_fermi_level": {"−1.5 to 0 eV": 0.98, "−0.3 to 0 eV": 0.42, "0 to 0.3 eV": 0.51, "0 to 1.5 eV": 0.52}, "shares_at_the_fermi_level_percent": {"Ru 4d": 61, "Ga 4p": 21, "Ca 3d": 11, "Ga 4s": 2, "the rest": 4}, "states_at_the_fermi_level_per_eV_per_atom_of_its_element": {"Ca 3d": 0.13, "Ru 4d": 0.53, "Ga 4s": 0.019, "Ga 4p": 0.18}}, "structure": {"cell": {"a": 7.624}, "sites": [["Ca", "6b", 0, 0.5, 0.5], ["Ru", "8c", 0.1218, 0.1218, 0.1218], ["Ga", "8c", 0.3044, 0.3044, 0.3044]], "relaxed_in": "r²SCAN", "starting_structure": "a calculated one from the Open Quantum Materials Database"}, "ground_state": {"method": "r²SCAN", "program": "our DFT code", "energy_above_hull_meV_per_atom": 14, "magnetic_order": "none"}, "notes_on_the_results": {"notes": ["Within 1.5 eV of the Fermi level the density of states, per eV and atom and averaged over about 0.1 eV, is highest (1.65) at −1.15 eV. It stays above half of that from −1.38 to −0.88 eV. Within 1.5 eV of the Fermi level it is lowest (0.28) at −0.05 eV."]}, "run_times": {"this_property": ["Our DFT code, r²SCAN single point with density of states, 2 runs (11 atoms, 7×7×7 k-mesh, 12×12×12 k-mesh for the density of states): 19 to 22 s each on 16 vCPUs (AMD EPYC).", "Of these, the runs added for the analysis of the shells (methods run: r²SCAN) used 5.1 vCPU-minutes.", "Of these, the runs added for the analysis of the Fermi level (methods run: r²SCAN) used 5.9 vCPU-minutes.", "A calculation may also rest on runs that weren't added for it."]}}